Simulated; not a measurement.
{"formula": "ScTa2Ru", "space_group": "Immm", "property": "electric field gradients and quadrupole couplings", "method": {"name": "r²SCAN", "program": "dft", "known_error": "In our tests on 74 crystals, 83 quadrupole couplings of various elements lay typically 10% from the measured ones, and within 25% four times in five, though small ones can be far off."}, "notes": ["The gradients are for atoms at rest. Vzz is the tensor's principal value of largest size. A coupling is the size of eQVzz/h, for the isotope's tabulated quadrupole moment Q (Stone, IAEA, INDC(NDS)-0833, 2021).", "Spin–orbit coupling is left out, which can move the gradients at and beside Ta. In our tests it moved some heavy elements' by next to nothing, and Bi's in Bi₂Se₃ by over half."], "caution": "Some of these results are doubtful; see the notes after them.", "structure": {"cell": {"a": 3.199, "b": 4.529, "c": 9.61}, "sites": [["Sc", "2a", 0, 0, 0], ["Ta", "4j", 0.5, 0, 0.2679], ["Ru", "2c", 0.5, 0.5, 0]], "relaxed_in": "r²SCAN", "starting_structure": "a calculated one from the Alexandria database"}, "values": {"sites": {"Sc": {"Vzz_1e21_V_per_m2": 3.16, "asymmetry": 0.42, "Vzz_axis": "along a", "isotope": "45Sc", "quadrupole_coupling_size_MHz": 16.8, "highest_NQR_line_MHz": 3.54}, "Ta": {"Vzz_1e21_V_per_m2": -13.1, "asymmetry": 0.05, "isotope": "181Ta", "quadrupole_coupling_size_MHz": 1003, "highest_NQR_line_MHz": 215}, "Ru": {"Vzz_1e21_V_per_m2": -4.61, "asymmetry": 0.61, "isotope": "101Ru", "quadrupole_coupling_size_MHz": 51.3, "highest_NQR_line_MHz": 14.5}}}, "ground_state": {"method": "r²SCAN", "program": "dft", "energy_above_hull_meV_per_atom": 87, "magnetic_order": "none"}, "notes_on_the_results": {"notes": ["At Ta and Ru, a coarser mesh of k-points may change the gradient by up to a quarter, or by 0.04 × 10²¹ V/m² where it is small."]}, "run_times": {"this_property": ["r²SCAN single point with electric field gradients, 2 runs (4 atoms): 9 s (6,000 k-points) and 31 s (15,552 k-points) on 16 vCPUs (AMD EPYC)."]}}